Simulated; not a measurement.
{"formula": "Cu9V4O18Cl2", "space_group": "P-1", "property": "Bader charges", "method": {"name": "r²SCAN+U (U = 3 eV on Cu and 1 eV on V), with Bader's analysis of the density", "program": "our DFT code", "known_error": "In our tests on over 100 crystals, our DFT code's and VASP's mean charges of an element differed by 0.01 e in the median, and by about 0.3 e at most, in perchlorates, where our DFT code's match a calculation with all the electrons."}, "notes": ["Sites are numbered by element in the order of the structure's list, and are given only where an element's atoms differ by 0.05 e or more.", "A Bader charge is not an oxidation state: in a salt it's usually smaller, and in an alloy it also counts how the atoms share the space.", "Our own script averages the atoms' charges, and gives any maximum of the density on a bond between two like atoms of a non-metal or metalloid to those atoms.", "The remaining notes are on the crystal's structure and ground state.", "In our tests on ten oxides and oxychlorides of divalent Cu, the gap in r²SCAN with a U missed measured ones by 0.4 eV on average, and was from 1.0 too narrow to 0.4 too wide.", "r²SCAN+U can choose the wrong magnetic order, or give one to a crystal that really has none."], "structure": {"cell": {"a": 6.442, "b": 8.29, "c": 9.195, "alpha": 105, "beta": 96.32, "gamma": 107.43}, "sites": [["Cu", "1a", 0, 0, 0], ["Cu", "1b", 0, 0, 0.5], ["Cu", "1d", 0.5, 0, 0], ["Cu", "2i", 0.1427, 0.7208, 0.0258], ["Cu", "2i", 0.1708, 0.8317, 0.687], ["Cu", "2i", 0.4143, 0.5423, 0.6405], ["V", "2i", 0.1113, 0.5852, 0.3502], ["V", "2i", 0.3239, 0.2531, 0.8505], ["O", "2i", 0.0891, 0.782, 0.4616], ["O", "2i", 0.1106, 0.5854, 0.1697], ["O", "2i", 0.1285, 0.2343, 0.9648], ["O", "2i", 0.1332, 0.586, 0.6567], ["O", "2i", 0.1916, 0.8866, 0.9039], ["O", "2i", 0.2118, 0.0716, 0.683], ["O", "2i", 0.3427, 0.5391, 0.4193], ["O", "2i", 0.3909, 0.4411, 0.8071], ["O", "2i", 0.4543, 0.7759, 0.0519], ["Cl", "2i", 0.352, 0.1304, 0.2752]], "relaxed_in": "r²SCAN+U (U = 3 eV on Cu and 1 eV on V)", "starting_structure": "a measured one from the Crystallography Open Database"}, "values": {"mean_charges_e": {"Cu": 1.26, "V": 2.3, "O": -1.06, "Cl": -0.71}, "charges_of_unlike_sites_e": {"Cu1": 1.21, "Cu2": 1.28, "Cu3": 1.21, "Cu4": 1.28, "Cu5": 1.23, "Cu6": 1.28, "O1": -1.08, "O2": -0.99, "O3": -1.06, "O4": -1.1, "O5": -1.12, "O6": -1.09, "O7": -1.07, "O8": -0.98, "O9": -1.05}, "mean_basin_volumes_Å3": {"Cu": 10.6, "V": 7.5, "O": 14.0, "Cl": 30.5}}, "ground_state": {"method": "r²SCAN+U", "program": "our DFT code", "energy_above_hull_meV_per_atom": 0, "magnetic_order": "ferrimagnetic"}, "run_times": {"this_property": ["Our DFT code, r²SCAN+U single point with Bader charges (33 atoms, 96 k-points, spin-polarised): 2.5 min on 16 vCPUs (AMD EPYC)."]}}